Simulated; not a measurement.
{"formula": "C22H10Br2F4", "space_group": "P-1", "property": "effective masses", "method": {"name": "r²SCAN+rVV10 without spin–orbit coupling or phonons, as the bare bands' conductivity masses, averaged over each edge's carriers at 300 K", "program": "The DFT code and BoltzTraP2 26.3.1"}, "notes": ["A carrier's mass is the harmonic mean over directions.", "The distance to the next band is the least at one k-point, among the states within 0.1 eV of the edge.", "A density-of-states mass gives the effective density of states at 300 K, and can lie under the conductivity mass where a band isn't parabolic.", "Coordinates of k are in the reciprocal axes of the conventional cell.", "The remaining notes are on the crystal's structure and ground state.", "In a crystal of molecules, the gap in r²SCAN+rVV10 was typically 35 to 45% narrower than by G₀W₀ in our tests."], "values": {"electron_mass_mₑ": 9.8, "electron_masses_by_direction_mₑ": {"at 17° from the normal to the ab plane": 4.9, "at 19° from b": 16, "at 11° from the normal to the bc plane": 26}, "electron_density_of_states_mass_mₑ": 7.5, "effective_density_of_conduction_states_at_300_K_per_cm3": 5.2e+20, "conduction_bottom_at": "zone-boundary point k = (0.5, −0.5, 0)", "distance_to_the_next_conduction_band_eV": 0.14, "hole_mass_mₑ": 14, "hole_masses_by_direction_mₑ": {"at 19° from [011]": 7.2, "at 19° from [101]": 19, "at 19° from the normal to the bc plane": 43}, "hole_density_of_states_mass_mₑ": 12, "effective_density_of_valence_states_at_300_K_per_cm3": 1e+21, "valence_top_at": "zone-boundary point k = (0.5, −0.5, 0)", "distance_to_the_next_valence_band_eV": 0.76}, "structure": {"cell": {"a": 6.872, "b": 8.193, "c": 8.595, "alpha": 116.29, "beta": 89.99, "gamma": 102.22}, "sites": [["C", "2i", 0.0006, 0.4173, 0.1119], ["C", "2i", 0.071, 0.6911, 0.0632], ["C", "2i", 0.0721, 0.6093, 0.174], ["C", "2i", 0.3046, 0.1921, 0.5656], ["C", "2i", 0.3208, 0.1217, 0.6841], ["C", "2i", 0.3659, 0.3832, 0.6175], ["C", "2i", 0.3968, 0.2422, 0.8583], ["C", "2i", 0.4106, 0.1754, 0.9847], ["C", "2i", 0.4468, 0.5086, 0.7894], ["C", "2i", 0.4614, 0.4379, 0.9121], ["C", "2i", 0.4862, 0.2944, 0.153], ["H", "2i", 0.2433, 0.0967, 0.4318], ["H", "2i", 0.2745, 0.9723, 0.6426], ["H", "2i", 0.3494, 0.4378, 0.5254], ["H", "2i", 0.3569, 0.0268, 0.9439], ["H", "2i", 0.4949, 0.2412, 0.2476], ["Br", "2i", 0.0055, 0.6915, 0.7372], ["F", "2i", 0.1395, 0.8758, 0.1278], ["F", "2i", 0.1439, 0.718, 0.3407]], "relaxed_in": "r²SCAN+rVV10", "starting_structure": "a measured one from the Crystallography Open Database"}, "ground_state": {"method": "r²SCAN+rVV10", "program": "dft", "energy_above_hull_meV_per_atom": 241, "magnetic_order": "none"}, "notes_on_the_results": {"on_the_method": {"known_error": "We have no test on crystals of molecules or on bands as narrow as its electrons' and holes', whose masses depend strongly on the functional, and whose real carriers often hop as small polarons."}}, "run_times": {"this_property": ["r²SCAN+rVV10 single point with band energies, 6 runs (38 atoms, 24 k-points): from 7 s (bands at 20 k-points) to 27 s (bands at 288 k-points) on 16 vCPUs, summing to 1.8 min.", "BoltzTraP2, band interpolation and Boltzmann transport (38 atoms, 3 bands, 341 irreducible k-points): 4 s on 4 vCPUs (AMD EPYC).", "Together these used 28 vCPU-minutes."]}}